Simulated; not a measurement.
{"molecule": "IrI3", "what": "How iridium triiodide ionises, takes up an electron and breaks into ions, in the gas", "formula": "I3Ir", "about": "Each species is calculated as one molecule in vacuum, in its lowest form found. Molecules are chosen to fill series, and some have never been made.", "series": ["The ions of MI3, in the gas", "The ions of IrX3, in the gas", "The ions of IrIₙ, in the gas", "Ions by the loss of I from MI3, in the gas", "Ions by the loss of X from IrX3, in the gas", "Ions by the loss of I from IrIₙ, in the gas"], "method": {"program": "PySCF 2.15.1, with density fitting. Our own code converges most of its orbitals, by direct minimisation, moves the atoms, and does some of its sums in a faster order.", "structures": "Relaxed in ωB97X-D3(BJ) and def2-TZVP (def2-SVP on C and H past 12 atoms), with core potentials beyond Kr, and with diffuse s and p functions for an anion. Differences of its forces gave the harmonic vibrations. Hirshfeld's charges and spins rest on spherical, spin-restricted Hartree–Fock atoms in their ground configurations, with fractional fillings.", "search": "A neutral's shapes, conformers and spins were searched with the learned potential OrbMol-v2, and then with DFT. Each ion was relaxed in its likely spins, first in def2-SVP, from the neutral's structure, from forms that the potential proposed and, with up to 8 atoms, from stretched and bent ones. It's the lowest form that any start reached, even if its bonds changed. Other isomers weren't searched for, and may lie lower.", "energies": "Differences of single points on those structures, with all electrons and scalar relativity (X2C), in x2c-TZVPPall with diffuse s, p and d functions (on H, x2c-TZVPall with a diffuse s). Each electronic state is the lowest found in ωB97X-D3(BJ), and the other methods start from it. Open shells are unrestricted, and so is a singlet where that was found to lower it. The main method is ωB97M-V, whose VV10 term is added after convergence, and B2GP-PLYP is a double hybrid. Each species has the spin that is lowest in ωB97M-V, unless all three other functionals put another lower. PBE0, and r²SCAN more so, tend to spread a hole or an extra electron too widely, which makes such ions too stable. An anion counts only if it holds its electron, in ωB97M-V and at its own structure, since the energy of one that doesn't depends on the basis.", "CCSD(T)": "On BHandHLYP's determinant of the same state, in x2c-QZVPPall with diffuse s to f functions (on H, x2c-TZVPPall with diffuse s and p). The empty orbitals are cut to the natural ones with fillings over about 10⁻⁴, and MP2 adds the rest. The valence is correlated, with the outer core of groups 1 to 12 and the filled d shell of groups 13 and 14. It isn't extrapolated to a complete basis.", "shared_terms": "Every method's value includes the same spin–orbit shift, from two-component X2C with Boettger's screening, in a split-valence basis, with 30% exact and 70% non-collinear Slater exchange, whose spin part is scaled where a transition metal's spin would otherwise change. In tests that scaling itself lowered a state by up to 0.14 eV (2% of an ionisation energy), and which states had it isn't recorded. The shift can also miss much of a degenerate level's lowering, which matters most in small radicals of heavy metals. Adiabatic values and thresholds are for 0 K, with the same unscaled zero-point energies. Vertical ones have none. An affinity is positive where the anion lies below the neutral.", "neutrals_whose_search_was_refined_in_PBE0-D3(BJ)_in_dft": ["IrI3", "IrI2"]}, "checks_against_measurements": ["On 24 measured vertical ionisation energies of transition metals' compounds (d⁰ and d¹⁰ halides and oxides, metallocenes and two carbonyls), ωB97M-V is off by a mean of 0.22 eV (2.3%), which passes the limit of 5% that was set beforehand, as do its trends. It had no case like this one, so this counts as unchecked.", "On 23 measured adiabatic ionisation energies of transition metals' compounds (small oxides, carbonyls, Cp compounds and three monofluorides), ωB97M-V is off by a mean of 0.22 eV (2.9%), which passes the limit of 5% that was set beforehand, as do its trends. It had no case like this one, so this counts as unchecked.", "On 36 measured adiabatic electron affinities of transition metals' compounds (mostly oxides and carbonyls, with only two halides), ωB97M-V is off by a mean of 0.20 eV (9.8%), which passes the limit of 12% that was set beforehand, as do its trends. It had no case like this one, so this counts as unchecked.", "On 14 measured vertical detachment energies (two thirds of them of metal halides' closed-shell anions), ωB97M-V is off by a mean of 0.13 eV (2.7%), but that is too few to judge. It gave no value for 1 more. Its mean signed error is -2.0%, and its largest is 0.22 eV. Its differences between related molecules are 17% off, and 5 of the 5 that are clearly not zero have the right sign. The other methods' mean errors are PBE0-D3(BJ) 11.1% on 14, r²SCAN-D4 15.0% on 14, B2GP-PLYP-D3(BJ) 5.4% on 14, CCSD(T) 1.2% on 14.", "On 16 measured thresholds of dissociative ionisation (of halomethanes, three hydrides and three carbonyls), ωB97M-V is off by a mean of 0.25 eV (2.1%), which passes the limit of 3% that was set beforehand, as do its trends. It had no case like this one, so this counts as unchecked.", "Vertical affinities and the other thresholds have no check of their own."], "check_of_the_search": "120 of these molecules, of up to 25 atoms, were drawn at random and calculated again from other starts, with twice the search. Of 63 main-group ones, 59 kept their ionisation energies and adiabatic affinity within 0.05 eV (about 0.5% of an ionisation energy), and in 1 a value changed by over 0.2 eV or only one search found the ion. Of 57 with a transition metal, 54 kept their ionisation energies and adiabatic affinity within 0.05 eV (about 0.5% of an ionisation energy), and in none a value changed by over 0.2 eV or only one search found the ion.", "check_in_a_second_code": "Psi4 1.11 repeated ωB97M-V's single points for 56 small molecules drawn at random, from its own first guess and with no search for the electronic state. Of 99 adiabatic ionisation energies and affinities, 88 agree within 0.02 eV (about 0.2% of an ionisation energy, or 1% of an affinity), and 9 differ by over 0.1 eV. In 8 of those Psi4's total energies are the higher, as they would be if it stopped in a higher state. The median difference is 0.3 meV. ", "doubts": ["ωB97X-D3(BJ)'s bonds from iodine to heavy atoms are often 1 to 2% shorter than PBE0-D3(BJ)'s, and probably too short and stiff. We estimate that this lowers every method's vertical affinity and detachment energy by about 0.05 eV for each iodine, and by up to 0.3 eV (10 to 17%) in SnI4.", "Some of these results are doubtful; see the notes after them."], "ionisation": {"vertical_ionisation_energy": {"eV": {"ωB97M-V": 8.4, "PBE0-D3(BJ)": 8.12, "r²SCAN-D4": 7.93, "B2GP-PLYP-D3(BJ)": 8.0, "CCSD(T)": 8.16}, "agreement": "They agree on its sign, and span 0.47 eV (6% of ωB97M-V's).", "of_which_eV": {"spin–orbit": -0.32}}, "adiabatic_ionisation_energy": {"eV": {"ωB97M-V": 8.38, "PBE0-D3(BJ)": 7.96, "r²SCAN-D4": 7.69, "B2GP-PLYP-D3(BJ)": 7.95, "CCSD(T)": 8.1}, "agreement": "They agree on its sign, and span 0.69 eV (8% of ωB97M-V's).", "of_which_eV": {"zero-point": 0.0, "spin–orbit": -0.17}}, "the_ion's_relaxation_from_the_neutral's_structure_in_ωB97M-V_eV": -0.18, "the_orbital_that_is_emptied_in_ωB97M-V": {"percent_on": {"Ir 5d": 52, "I 5p": 48}, "rms_radius_Å": 2.1, "without_that_electron_it_is_a": "doublet"}}, "attachment": {"vertical_electron_affinity": {"eV": {"ωB97M-V": 2.89, "PBE0-D3(BJ)": 2.75, "r²SCAN-D4": 2.64, "B2GP-PLYP-D3(BJ)": 2.5, "CCSD(T)": 2.69}, "agreement": "They agree on its sign, and span 0.39 eV (13% of ωB97M-V's).", "of_which_eV": {"spin–orbit": 0.09}}, "adiabatic_electron_affinity": {"eV": {"ωB97M-V": 3.81, "PBE0-D3(BJ)": 3.57, "r²SCAN-D4": 3.47, "B2GP-PLYP-D3(BJ)": 3.35, "CCSD(T)": 3.61}, "agreement": "They agree on its sign, and span 0.46 eV (12% of ωB97M-V's).", "of_which_eV": {"zero-point": 0.01, "spin–orbit": 0.13}}, "anion's_vertical_detachment_energy": {"eV": {"ωB97M-V": 3.61, "PBE0-D3(BJ)": 3.32, "r²SCAN-D4": 3.11, "B2GP-PLYP-D3(BJ)": 3.4, "CCSD(T)": 3.45}, "agreement": "They agree on its sign, and span 0.50 eV (14% of ωB97M-V's).", "of_which_eV": {"spin–orbit": -0.23}}, "the_ion's_relaxation_from_the_neutral's_structure_in_ωB97M-V_eV": -0.88, "the_extra_electron's_orbital_in_the_relaxed_anion_in_ωB97M-V": {"percent_on": {"Ir 5d": 77, "I 5p": 22}, "rms_radius_Å": 1.7, "without_that_electron_it_is_a": "triplet"}}, "breaking": {"a_threshold_is": "The least energy that an electron has to bring, for two parts at rest in their lowest forms. An ion can appear later than that, since no barrier or rate of breaking is calculated, and attachment happens only at the molecule's resonances, which aren't calculated either. A negative threshold means that the step gives out energy. To break a bond into neutrals or an ion pair, an electron usually has to excite the molecule first, which can take several eV more than the energy given. Only the breaks that are listed were calculated, and another, such as one within a ligand or the loss of H2 or HX, may need less.", "breaks": [{"parts": [{"species": "IrI2", "name": "iridium diiodide", "spins": {"IrI2": "quartet", "IrI2⁺": "triplet", "IrI2⁻": "triplet"}, "in_ωB97M-V_eV": {"adiabatic ionisation energy": 9.14, "adiabatic electron affinity": 3.38}}, {"species": "I", "name": "iodine atom", "spins": {"I": "doublet", "I⁺": "triplet", "I⁻": "singlet"}, "in_ωB97M-V_eV": {"adiabatic ionisation energy": 10.32, "adiabatic electron affinity": 2.92}}], "thresholds": [{"bond dissociation energy at 0 K": "IrI3 → IrI2 + I", "eV": {"ωB97M-V": 1.2, "PBE0-D3(BJ)": 1.47, "r²SCAN-D4": 1.49, "B2GP-PLYP-D3(BJ)": 1.81, "CCSD(T)": 1.42}, "agreement": "They agree on its sign, and span 0.61 eV (51% of ωB97M-V's).", "of_which_eV": {"zero-point": -0.02, "spin–orbit": -0.54}}, {"dissociative ionisation": "e⁻ + IrI3 → IrI2⁺ + I + 2 e⁻", "eV": {"ωB97M-V": 10.34, "PBE0-D3(BJ)": 10.43, "r²SCAN-D4": 10.4, "B2GP-PLYP-D3(BJ)": 10.58, "CCSD(T)": 10.36}, "agreement": "They agree on its sign, and span 0.24 eV (2% of ωB97M-V's).", "of_which_eV": {"zero-point": -0.02, "spin–orbit": -0.54}, "dissociation_energy_of_IrI3⁺_into_these_in_ωB97M-V_eV": 1.96}, {"dissociative ionisation": "e⁻ + IrI3 → IrI2 + I⁺ + 2 e⁻", "eV": {"ωB97M-V": 11.52, "PBE0-D3(BJ)": 11.83, "r²SCAN-D4": 11.87, "B2GP-PLYP-D3(BJ)": 12.08, "CCSD(T)": 11.68}, "agreement": "They agree on its sign, and span 0.56 eV (5% of ωB97M-V's).", "of_which_eV": {"zero-point": -0.02, "spin–orbit": -0.75}, "dissociation_energy_of_IrI3⁺_into_these_in_ωB97M-V_eV": 3.14}, {"dissociative attachment": "e⁻ + IrI3 → IrI2⁻ + I", "eV": {"ωB97M-V": -2.18, "PBE0-D3(BJ)": -1.69, "r²SCAN-D4": -1.57, "B2GP-PLYP-D3(BJ)": -1.45, "CCSD(T)": -1.84}, "agreement": "They agree on its sign, and span 0.73 eV (33% of ωB97M-V's).", "of_which_eV": {"zero-point": -0.02, "spin–orbit": -0.66}, "dissociation_energy_of_IrI3⁻_into_these_in_ωB97M-V_eV": 1.63}, {"dissociative attachment": "e⁻ + IrI3 → IrI2 + I⁻", "eV": {"ωB97M-V": -1.73, "PBE0-D3(BJ)": -1.5, "r²SCAN-D4": -1.52, "B2GP-PLYP-D3(BJ)": -1.1, "CCSD(T)": -1.52}, "agreement": "They agree on its sign, and span 0.63 eV (36% of ωB97M-V's).", "of_which_eV": {"zero-point": -0.02, "spin–orbit": -0.24}, "dissociation_energy_of_IrI3⁻_into_these_in_ωB97M-V_eV": 2.08}, {"ion pair": "e⁻ + IrI3 → IrI2⁺ + I⁻ + e⁻", "eV": {"ωB97M-V": 7.42, "PBE0-D3(BJ)": 7.46, "r²SCAN-D4": 7.4, "B2GP-PLYP-D3(BJ)": 7.67, "CCSD(T)": 7.42}, "agreement": "They agree on its sign, and span 0.27 eV (4% of ωB97M-V's).", "of_which_eV": {"zero-point": -0.02, "spin–orbit": -0.24}}]}], "notes": ["In ωB97M-V the lowest dissociative ionisation here is e⁻ + IrI3 → IrI2⁺ + I + 2 e⁻, at 10.34 eV. It's the lowest in the other methods too.", "In ωB97M-V the lowest dissociative attachment here is e⁻ + IrI3 → IrI2⁻ + I, at -2.18 eV. It's the lowest in the other methods too."]}, "structures": [{"species": "IrI3", "spin": "singlet", "spins_relaxed": ["singlet", "triplet", "quintet"], "electronic_energies_of_other_low_spins_over_this_one_eV": {"triplet": {"ωB97M-V": 0.01, "PBE0-D3(BJ)": -0.1, "r²SCAN-D4": -0.19, "B2GP-PLYP-D3(BJ)": 0.11}, "quintet": {"ωB97M-V": 0.22, "PBE0-D3(BJ)": 0.07, "r²SCAN-D4": -0.07, "B2GP-PLYP-D3(BJ)": 0.38}}, "in_ωB97X-D3(BJ)": {"parts": [{"part": "Ir", "count": 1, "Hirshfeld_charge_e": 0.1}, {"part": "I", "count": 3, "distances_Å": {"Ir–I": 2.462}, "Hirshfeld_charge_e": -0.03}], "angles_degrees": {"I–Ir–I": [103]}, "zero_point_energy_eV": 0.054, "harmonic_wavenumbers_cm⁻¹": "44 45 52 226 249 249", "atoms_Å": "Ir 0.000 0.000 0.000; I 0.402 -2.376 -0.501; I -2.320 0.342 -0.747; I 1.319 1.166 -1.720"}}, {"species": "IrI3⁺", "spin": "quartet", "⟨S²⟩_in_ωB97M-V": 3.78, "spins_relaxed": ["doublet", "quartet", "sextet"], "electronic_energies_of_other_low_spins_over_this_one_eV": {"doublet": {"ωB97M-V": 0.12, "PBE0-D3(BJ)": 0.22, "r²SCAN-D4": 0.29, "B2GP-PLYP-D3(BJ)": 0.13}}, "starts_relaxed": {"by the learned potential": 54, "by DFT": 16}, "in_ωB97X-D3(BJ)": {"parts": [{"part": "Ir", "count": 1, "Hirshfeld_charge_e": 0.17, "Hirshfeld_spin": 1.5}, {"part": "I", "count": 2, "distances_Å": {"Ir–I": 2.437}, "Hirshfeld_charge_e": 0.25, "Hirshfeld_spin": 0.49}, {"part": "I", "count": 1, "distances_Å": {"Ir–I": 2.403}, "Hirshfeld_charge_e": 0.33, "Hirshfeld_spin": 0.51}], "angles_degrees": {"I–Ir–I": [108, 144]}, "zero_point_energy_eV": 0.056, "harmonic_wavenumbers_cm⁻¹": "32 55 56 212 270 284", "atoms_Å": "Ir 0.000 0.000 0.000; I -1.483 -1.005 -1.652; I 0.559 -1.684 1.620; I 1.135 2.059 0.639"}}, {"species": "IrI3⁻", "spin": "doublet", "⟨S²⟩_in_ωB97M-V": 0.76, "spins_relaxed": ["doublet", "quartet"], "electronic_energies_of_other_low_spins_over_this_one_eV": {"quartet": {"ωB97M-V": 0.08, "PBE0-D3(BJ)": 0.04, "r²SCAN-D4": 0.0, "B2GP-PLYP-D3(BJ)": 0.2}}, "starts_relaxed": {"by the learned potential": 36, "by DFT": 14}, "in_ωB97X-D3(BJ)": {"parts": [{"part": "Ir", "count": 1, "Hirshfeld_charge_e": -0.09, "Hirshfeld_spin": 0.84}, {"part": "I", "count": 2, "distances_Å": {"Ir–I": 2.549}, "Hirshfeld_charge_e": -0.32, "Hirshfeld_spin": 0.09}, {"part": "I", "count": 1, "distances_Å": {"Ir–I": 2.521}, "Hirshfeld_charge_e": -0.27, "Hirshfeld_spin": -0.02}], "angles_degrees": {"I–Ir–I": [96, 168]}, "zero_point_energy_eV": 0.047, "harmonic_wavenumbers_cm⁻¹": "27 52 66 166 221 231", "atoms_Å": "Ir 0.000 0.000 0.000; I 1.624 -1.936 0.336; I -1.979 1.596 -0.177; I 1.726 1.627 -0.853"}}], "notes_on_the_results": {"doubts": ["The spin–orbit shift, which is only rough for a transition metal's ions, is 0.75 eV for e⁻ + IrI3 → IrI2 + I⁺ + 2 e⁻ (and over 0.3 eV for the vertical ionisation energy and 3 more thresholds).", "The methods disagree on the spin of IrI3: the triplet is lower in PBE0-D3(BJ) and r²SCAN-D4, by up to 0.19 eV. The relaxed IrI3 is taken as the singlet in every method.", "The methods disagree on the spin of IrI3: the quintet is lower in r²SCAN-D4, by up to 0.07 eV. The relaxed IrI3 is taken as the singlet in every method.", "The doublet of IrI3⁺ lies too close to its quartet to be sure of its spin.", "The quartet of IrI3⁻ lies too close to its doublet to be sure of its spin.", "The methods disagree on the spin of IrI2⁺: the quintet is lower in PBE0-D3(BJ) and r²SCAN-D4, by up to 0.10 eV. The relaxed IrI2⁺ is taken as the triplet in every method.", "In the reference determinant of B2GP-PLYP-D3(BJ), IrI3⁻ at the neutral's structure is a mixture of spins (⟨S²⟩ is 0.99, against 0.75 for a pure doublet), which makes B2GP-PLYP-D3(BJ) less sure."]}, "run_times": ["ωB97X-D3(BJ) relaxations of a neutral species, with its vibrations, and its single points in four functionals and with spin–orbit coupling, and its ions at that structure, its Hartree–Fock orbitals and its dipole in small fields, in PySCF, 2 runs (3 to 4 atoms): 847 to 1,982 s each on 8 vCPUs (AMD EPYC, Intel Xeon).", "CCSD(T) in a quadruple-zeta basis, in PySCF, 6 runs (4 atoms): 243 to 1,943 s each on 16 vCPUs (AMD EPYC, Intel Xeon).", "search over the ions' shapes, conformers and spins, with the learned potential OrbMol-v2, 2 runs (3 to 4 atoms): 31 s each on 4 vCPUs (AMD EPYC, Intel Xeon).", "ωB97X-D3(BJ) relaxations of a cation, with its vibrations, and its single points in four functionals and with spin–orbit coupling, in PySCF, 2 runs (3 to 4 atoms): 1,073 to 1,500 s each on 8 vCPUs (AMD EPYC).", "ωB97X-D3(BJ) relaxations of an anion, with its vibrations, and its single points in four functionals and with spin–orbit coupling, in PySCF, 2 runs (3 to 4 atoms): 1,192 to 2,999 s each on 8 vCPUs (AMD EPYC).", "CCSD(T) in a quadruple-zeta basis, in PySCF, 6 runs (3 atoms): 282 to 916 s each on 8 vCPUs (AMD EPYC).", "ωB97X-D3(BJ) relaxations of a neutral species, with its vibrations, and its single points in four functionals and with spin–orbit coupling, and its ions at that structure, its Hartree–Fock orbitals and its dipole in small fields, in PySCF (1 atoms): 43 s on 4 vCPUs (AMD EPYC).", "CCSD(T) in a quadruple-zeta basis, in PySCF, 3 runs (1 atoms): 11 to 45 s each on 4 vCPUs (AMD EPYC).", "ωB97X-D3(BJ) relaxations of a cation, with its vibrations, and its single points in four functionals and with spin–orbit coupling, in PySCF (1 atoms): 61 s on 4 vCPUs (AMD EPYC).", "ωB97X-D3(BJ) relaxations of an anion, with its vibrations, and its single points in four functionals and with spin–orbit coupling, in PySCF (1 atoms): 39 s on 4 vCPUs (AMD EPYC)."]}